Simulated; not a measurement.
{"formula": "CdPd3O4", "space_group": "Pm-3n", "property": "relaxed structure and formation energy", "method": {"name": "r²SCAN", "program": "dft", "known_error": "On oxides and halides in our tests, it missed measured formation enthalpies by 0.07 eV per atom and volumes by 1% on average. Its competing phases and elements may have used any of our builds. Put on one zero, their energies agreed within 0.13 meV per atom in nine of ten, but about one magnetic run in fifty ended in another state."}, "notes": ["A learned potential took the relaxation's first steps, and DFT finished it. No distortion of lower symmetry was looked for, except any that an order of spins or orbitals brings, so the crystal may be unstable against one.", "The hull is built from a list of measured and predicted phases of these elements, in the same method. Most of those were relaxed by a learned potential and then loosely by DFT, which in a few left the potential's cell as it was.", "In our tests the cohesive energies of 22 transition metals missed by 0.4 eV per atom on average, and a compound carries its elements' errors in proportion.", "The formation energy is relative to hcp Cd, fcc Pd (ferromagnetic in r²SCAN, unlike the real metal; the moments lower that metal by about 10 meV per Pd atom) and O₂ molecules.", "Our list of phases has no other structure of this formula, so none was compared."], "caution": "Some of these results are doubtful; see the notes after them.", "structure": {"cell": {"a": 5.758}, "sites": [["Cd", "2a", 0, 0, 0], ["Pd", "6c", 0.25, 0, 0.5], ["O", "8e", 0.25, 0.25, 0.25]], "relaxed_in": "r²SCAN", "before_relaxation": {"source": "a measured one from the Crystallography Open Database", "space_group": "Pm-3n", "cell": {"a": 5.742}, "sites": [["Cd", "2a", 0, 0, 0], ["Pd", "6c", 0.25, 0, 0.5], ["O", "8e", 0.25, 0.25, 0.25]]}}, "values": {"formation_energy_eV_per_atom": -0.755, "energy_above_hull_meV_per_atom": 0, "cohesive_energy_eV_per_atom": 3.85, "band_gap_eV": 0.0, "states_at_fermi_level_per_eV_per_atom": 0.14, "unenhanced_sommerfeld_coefficient_mJ_per_K2_per_mol_of_atoms": 0.33, "density_g_per_cm3": 8.62, "volume_Å3_per_atom": 11.93, "magnetic_order": "none", "dimensions_of_bonding": 3, "is_polar": false, "nearest_neighbours_Å": {"Pd–O": 2.04, "Cd–O": 2.49}, "neighbours": {"Cd": "8 O at 2.49 Å [CdO₈ cube]", "Pd": "4 O at 2.04 Å and 2 Pd at 2.88 Å [PdO₄ square]", "O": "3 Pd at 2.04 Å and 2 Cd at 2.49 Å"}, "shortest_distances_of_other_pairs_Å": {"Cd–Pd": 3.22}, "lowest_mixture_of_other_formulas": [{"formula": "PdO", "space_group": "P4_2/mmc", "share_of_atoms": 0.75, "formation_energy_eV_per_atom": -0.586, "structure_is_from": "the Materials Project"}, {"formula": "CdO", "space_group": "Fm-3m", "share_of_atoms": 0.25, "formation_energy_eV_per_atom": -1.257, "structure_is_from": "the Materials Project"}], "energy_above_that_mixture_meV_per_atom": -1}, "measured": ["Measured at an unlisted temperature: a = 5.742 Å (Advances in Chemistry Series 98, 28, 1971; COD 1008076). The relaxed volume is 0.8% larger.", "Measured: volume 11.83 Å³/atom (diffraction)."], "notes_on_the_results": {"notes": ["The states at the Fermi level are averaged over about 0.1 eV. Its bands overlap so little that this average may be what gives it most of them, so they and the Sommerfeld coefficient are only rough.", "Through its 8 O, Cd shares edges with 12 Pd, and corners with 8 Cd. Through its 4 O, Pd shares edges with 4 Cd, and corners with 8 Pd (Pd–O–Pd 120°).", "The relaxed crystal is itself among the listed phases, one from the Materials Project, and the Materials Project or the COD lists a sample in its space group.", "No lower state came from starting with parallel or opposed spins. The first, coarse run had moments, which died in the relaxation.", "It has no gap, as the valence and conduction bands overlap, by at least 0.11 eV.", "Its bands, in r²SCAN, touch or overlap only slightly, and that functional can close a real gap."]}, "run_times": {"relaxation_and_ground_state": ["r²SCAN single point, 9 runs (16 atoms): from 7 s (5×5×5 k-mesh, light settings) to 26 s (5×5×5 k-mesh, spin-polarised, light settings) on 4 vCPUs (AMD EPYC), summing to 2.0 min.", "r²SCAN single point, 3 runs (32 atoms, spin-polarised, light settings): from 11 s (4×4×4 k-mesh) to 13 s (54 k-points) on 16 vCPUs (AMD EPYC), summing to 37 s.", "r²SCAN relaxation, 2 runs (16 atoms, 256 k-points, spin-polarised, 4 steps): 11 to 13 s each on 16 vCPUs (AMD EPYC).", "r²SCAN single point with band energies, 2 runs (16 atoms, 256 k-points): 12 s (bands at 15 k-points) and 17 s (bands at 55 k-points) on 4 vCPUs (AMD EPYC).", "r²SCAN single point with band energies (16 atoms, 256 k-points, bands at 177 k-points): 13 s on 16 vCPUs (AMD EPYC).", "Together these used 30 vCPU-minutes."]}}